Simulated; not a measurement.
{"formula": "Cs2CeV3F12", "space_group": "R-3m", "property": "a calculation that gave no result", "of": {"calculation": "a calculation of field gradients", "settings": {"element": "V", "spin_orbit": false}}, "method": {"name": "a calculation of field gradients, for the crystal as relaxed in r²SCAN+U (U = 1 eV on Ce and 1 eV on V)", "program": "dft"}, "notes": ["The remaining notes are on the crystal's structure and ground state.", "r²SCAN+U can choose the wrong magnetic order, or give one to a crystal that really has none."], "caution": "The crystal's structure or ground state is in some doubt; see the notes after the results.", "structure": {"cell": {"a": 7.667, "c": 18.068}, "sites": [["Cs", "6c", 0, 0, 0.3886], ["Ce", "3a", 0, 0, 0], ["V", "9d", 0.5, 0, 0.5], ["F", "18h", 0.1243, 0.8757, 0.1574], ["F", "18h", 0.1616, 0.8384, 0.9465]], "relaxed_in": "r²SCAN+U (U = 1 eV on Ce and 1 eV on V)", "starting_structure": "a calculated one from the Alexandria database"}, "ground_state": {"method": "r²SCAN+U", "program": "dft", "energy_above_hull_meV_per_atom": 40, "magnetic_order": "antiferromagnetic"}, "notes_on_the_results": {"notes": ["The electrons settled in another state when they were calculated again.", "The remaining notes are on the crystal's structure and ground state.", "The ground state's Fermi level lies about 0.3 eV below a gap of about 0.9 eV, with 2 holes between them for every 36 atoms.", "The crystal comes out as a metal with its U, which suits insulators: a U favours moments, and an order of charges or orbitals that would open a gap can be missed."]}, "run_times": {"this_calculation": ["r²SCAN+U single point with electric field gradients, 2 runs (36 atoms, 196 k-points, spin-polarised): 4.2 to 7.0 min each on 16 vCPUs (Intel Xeon)."]}}